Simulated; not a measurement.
{"formula": "BaAc2BeS5", "space_group": "I4/mcm", "property": "spin–orbit splittings at the band edges", "method": {"name": "r²SCAN with spin–orbit coupling", "program": "dft", "known_error": "In our tests on 11 semiconductors with no atom heavier than tellurium, r²SCAN's split-off energies were typically 5% under the measured ones (in Carrier and Wei, arXiv:cond-mat/0403409), while its gaps are usually too narrow, and its spin splittings have had only one test against measurement (Sakano et al., arXiv:1205.3005)."}, "notes": ["The bands, and so the gap, were made self-consistent with spin–orbit coupling, with no atom moved.", "The crystal has an inversion, which with time reversal keeps every level twofold, so no band's spins are split.", "Coordinates of k are in the reciprocal axes of the conventional cell.", "The remaining notes are on the crystal's structure and ground state.", "The gap in r²SCAN is typically 20 to 30% too narrow, by our tests."], "structure": {"cell": {"a": 8.211, "c": 13.153}, "sites": [["Ba", "4a", 0, 0, 0.25], ["Be", "4b", 0, 0.5, 0.25], ["Ac", "8h", 0.1654, 0.6654, 0], ["S", "4c", 0, 0, 0], ["S", "16l", 0.1404, 0.6404, 0.3537]], "relaxed_in": "r²SCAN", "starting_structure": "a calculated one from the Alexandria database"}, "values": {"r²SCAN_gap_without_the_coupling_eV": 2.68, "r²SCAN_gap_with_the_coupling_eV": 2.58, "valence_top_at": "Γ", "conduction_bottom_at": "zone-boundary point k = (0, 0, 1)", "valence_spin_splitting_meV": 0, "valence_spin_splitting_coefficient_α_eV_Å": 0, "conduction_spin_splitting_meV": 0, "conduction_spin_splitting_coefficient_α_eV_Å": 0}, "ground_state": {"method": "r²SCAN", "program": "dft", "energy_above_hull_meV_per_atom": 0, "magnetic_order": "none"}, "notes_on_the_results": {"notes": ["Without the coupling, the valence edge at Γ has three levels within 294 meV. With it, the second pair of levels there lies 168 meV lower than the first, and the third 469 meV lower. The closest fit to one threefold level has a split-off energy of 286 meV. That doesn't count as a value, since the fit misses one of the levels by 26 meV.", "Without the coupling, the conduction edge isn't a threefold level that lies clear of the other bands, so it gets no split-off energy."]}, "run_times": {"this_property": ["r²SCAN+SOC single point with band energies (18 atoms, 3×3×3 k-mesh, with a search for the band edges over many further k-points): 6.0 min on 16 vCPUs (Intel Xeon)."]}}